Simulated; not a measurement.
{"formula": "CeIrIn", "space_group": "P-62m", "property": "a calculation that gave no result", "of": {"calculation": "magnetocrystalline anisotropy", "settings": {"functional": "r2SCAN", "self-consistent": false}}, "method": {"name": "magnetocrystalline anisotropy, for the crystal as relaxed in r²SCAN", "program": "dft"}, "notes": ["The remaining notes are on the crystal's structure and ground state.", "r²SCAN leaves the 4f electron of trivalent Ce at the Fermi level, which can make an insulator a metal. A partly filled 4f shell has several states in r²SCAN, and a calculation can end in one that is up to 0.1 eV per atom above the lowest."], "caution": "The crystal's structure or ground state is in some doubt; see the notes after the results.", "structure": {"cell": {"a": 7.535, "c": 4.002}, "sites": [["Ce", "3f", 0.4129, 0, 0], ["Ir", "1a", 0, 0, 0], ["Ir", "2d", "1/3", "2/3", 0.5], ["In", "3g", 0.7496, 0, 0.5]], "relaxed_in": "r²SCAN", "starting_structure": "a calculated one from the Materials Project"}, "ground_state": {"method": "r²SCAN", "program": "dft", "energy_above_hull_meV_per_atom": 0, "magnetic_order": "antiferromagnetic", "kind_of_order_is_decided_in_this_method": false}, "notes_on_the_results": {"notes": ["The anisotropy is not settled, since the spins' response to spin–orbit coupling could not be solved.", "The remaining notes are on the crystal's structure and ground state.", "The magnetic order is undecided, since the lowest states are too close to rank with confidence. DFT often gives a metal weak moments that the real one lacks, so this one's may not be real.", "Spin–orbit coupling takes the ground state's largest spin moment from 0.45 to 0.26 μB."]}, "run_times": {"this_calculation": ["r²SCAN single point with force-theorem magnetic anisotropy, stopped by an error (18 atoms, 5×5×5 k-mesh, spin-polarised): 3.4 min on 16 vCPUs (AMD EPYC)."]}}